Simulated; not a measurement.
{"material": "amorphous SiO₂/largely crystalline HfO₂ with an oxide layer of 50% B and 50% Ca, at 10.9×10¹⁴ cations/cm²", "family": "thinner and thicker dipole layers between amorphous silica and largely crystalline hafnia", "design": {"dopant": "B", "codopant": "Ca", "share": 50, "cations": 12}, "added_cations_1e14_per_cm2": {"B": 5.44, "Ca": 5.44}, "method": "Learned potentials made this structure. NEP89 quenched the two films, and PET-MAD relaxed them, and then, with every mass set to 25 u, melted the middle of the stack at 5000 K, held it at 3200 K for 4.5 ps, cooled it to 1400 K in 9 ps and then to 100 K, and relaxed it. r²SCAN at 500 eV (PAW, Γ point, dipole correction) then relaxed it for up to 12 steps, towards 0.12 eV/Å. Atoms tagged 0 stayed where the potentials put them, and those tagged 2 moved as one body. The undoped stacks' and crystalline oxides' values were calculated beforehand in the DFT code, with the same PAW files. A threshold shift is the vacuum step of a blank, which is the same stack with a layer of HfO₂, less this stack's. The blank's layer has as many cations as this one. What HSE06 adds to the blank is taken from a blank with eight. No cell was tested for whether bonds still join the silica to the hafnia.", "check_against_measurements": "At this dose the method failed its check. With La, Al and Y, mean shifts from the blank were 0.37 V off, where predicting no shift gives 0.29, though the three came out in the measured order. From the stack with no layer, which wasn't the check's zero, they were 0.20 V off. The measured values were interpolated or scaled from other doses, and the other elements and quantities are unchecked at this one. No measured shift was compared for B. No measured shift was compared for Ca.", "limits": "There is no silicon channel, gate metal or fixed charge, and the layer was put at the interface by hand. The potentials have no explicit long-range electrostatics. PET-MAD's energies favour large dipoles more than r²SCAN's do, so it probably exaggerates differences between layers. The slab's free faces can set its gap. The melt's height is fixed by an assumed volume for each oxide, which the added thickness mostly repeats.", "note": "This is one small glass. Its step scatters from glass to glass by 0.6 to 1.2 V, depending on the layer, so only the mean of many is a prediction. A state's shares are as the DFT code divides it among the atoms, and another division would give other shares.", "zero_of_the_shifts": "The blank only adds HfO₂ to HfO₂, which should shift nothing, yet its vacuum step lies 0.41 ± 0.05 V from that of the stack with no layer, for an unknown cause. So the zero of these shifts is unsure by about that much, and those from the blank were mostly more negative than the measured ones.", "threshold_shift_of_all_cells_V": {"mean": -0.853, "standard_error": 0.074, "cells": 128, "mean_from_the_stack_with_no_layer": -0.443}, "r2SCAN": {"vacuum_step_hafnia_less_silica_eV": -0.809, "slab_gap_eV": 4.384, "highest_filled_state_shares": {"Si": 0.0, "O": 0.95, "Hf": 0.05, "Ca": 0.0, "B": 0.0}, "lowest_empty_state_shares": {"Si": 0.2, "O": 0.64, "Hf": 0.08, "Ca": 0.06, "B": 0.03}, "threshold_shift_V": -1.305, "largest_force_left_eV_per_angstrom": 0.118, "dopants": {"B": {"effective_coordination_number": 2.95, "oxygen_bond_angstrom": 1.371, "share_of_its_oxygens_on_Si": 0.29, "share_of_its_oxygens_on_Hf": 0.53}, "Ca": {"effective_coordination_number": 4.64, "oxygen_bond_angstrom": 2.321, "share_of_its_oxygens_on_Si": 0.52, "share_of_its_oxygens_on_Hf": 0.43}}, "Si_O_Si_bridges": 41, "oxygens_on_one_Si": 14, "O_O_bonds": 0}, "structure_from_the_learned_potentials": {"cell_angstrom": [10.5, 10.5, 30.0], "elements": "Si O Si O Si O Si Si O O O Si O Si O O O Si O O O O Si O Si O O O O Si O O O O O O Si Si Si Si Si O O O O O Si O O O O O O O O O Si O O O Si Si O O O Si O Si O O Si Si O O Hf Hf O O Hf O Hf O O O O Hf Hf O Hf O Hf O O Hf O O O O O Hf O Hf O O O O Hf O O O O Hf O O Hf O O Hf Hf O O Hf O Hf Hf O Hf O O O Hf O O O Hf O O O O O O Hf Hf O O O Ca O O O Ca O O Ca Ca B B O O O O O B B O B B Ca O Ca O", "tags": "010100001111110111111101100110010010111010000111100000100001010011010010121221122121122112221112211121211111221211112211122212121221221222121222111111111111111111111111111", "positions_angstrom": [[3.743, 9.258, 7.459], [5.199, 4.652, 10.586], [0.996, 9.025, 6.618], [4.148, 2.416, 11.374], [5.669, 6.847, 7.625], [3.729, 0.395, 7.673], [1.188, 6.043, 6.298], [9.689, 3.949, 6.067], [8.136, 1.104, 13.209], [1.726, 10.102, 10.436], [7.903, 5.063, 14.458], [8.57, 0.244, 9.069], [1.348, 7.502, 10.475], [1.363, 3.489, 10.613], [6.398, 7.084, 9.05], [5.34, 8.178, 14.058], [1.918, 4.469, 15.872], [4.299, 7.023, 13.98], [0.234, 4.576, 10.166], [8.558, 0.194, 10.678], [4.347, 6.03, 12.656], [0.754, 2.002, 10.656], [3.985, 4.706, 6.42], [0.077, 5.228, 14.567], [3.042, 2.529, 12.619], [5.349, 4.508, 5.494], [6.988, 3.467, 7.328], [6.802, 6.56, 12.017], [2.212, 1.137, 12.592], [10.188, 5.199, 8.733], [9.614, 4.097, 7.694], [6.493, 0.244, 15.329], [8.946, 6.193, 9.017], [3.477, 3.138, 6.658], [1.95, 3.762, 12.163], [4.702, 2.614, 8.74], [5.688, 5.364, 11.991], [8.117, 7.521, 12.16], [4.247, 3.407, 10.067], [4.295, 1.884, 7.355], [9.165, 6.076, 14.463], [2.595, 9.152, 6.31], [4.532, 5.652, 7.67], [8.241, 4.316, 5.362], [0.747, 9.041, 8.228], [2.686, 3.799, 9.72], [5.475, 0.128, 16.581], [8.31, 9.131, 8.534], [6.168, 9.513, 17.557], [8.18, 1.117, 6.323], [0.695, 7.567, 5.951], [9.844, 1.242, 8.333], [0.072, 10.287, 6.13], [0.232, 5.026, 5.481], [10.409, 10.472, 12.354], [2.716, 5.594, 5.895], [6.854, 4.629, 6.176], [5.634, 1.477, 6.543], [7.288, 1.22, 8.734], [8.939, 7.265, 15.448], [9.772, 1.103, 6.681], [8.777, 10.476, 12.297], [5.046, 8.304, 7.123], [3.22, 8.6, 8.852], [8.489, 7.92, 10.679], [8.027, 7.583, 9.189], [6.85, 6.189, 6.686], [1.724, 8.726, 9.542], [0.929, 5.877, 7.909], [10.278, 2.436, 5.883], [1.12, 0.621, 11.503], [7.044, 1.832, 7.238], [2.056, 1.773, 16.194], [2.938, 3.115, 22.626], [2.019, 10.203, 16.508], [1.69, 6.607, 24.212], [5.793, 4.862, 24.636], [8.461, 1.962, 18.311], [2.811, 10.03, 20.492], [0.543, 4.858, 24.638], [1.69, 3.11, 24.212], [3.95, 1.391, 20.986], [8.188, 3.109, 22.626], [6.612, 0.85, 20.42], [6.562, 3.267, 19.135], [9.602, 8.358, 23.108], [6.94, 3.11, 24.213], [1.488, 9.488, 14.677], [2.408, 3.006, 20.519], [0.545, 8.358, 24.632], [4.352, 8.362, 23.108], [5.467, 10.111, 22.822], [4.102, 4.902, 20.964], [5.142, 4.772, 19.23], [1.546, 1.152, 20.321], [0.545, 1.36, 24.635], [8.187, 6.613, 22.626], [9.493, 1.191, 20.858], [0.718, 3.125, 18.982], [5.377, 8.194, 18.967], [2.986, 4.863, 24.584], [8.064, 6.758, 20.528], [0.216, 6.606, 22.822], [3.786, 3.11, 19.037], [4.131, 8.276, 20.9], [4.241, 10.088, 19.082], [8.125, 10.197, 20.55], [9.396, 8.373, 21.0], [0.218, 3.11, 22.822], [2.936, 10.109, 22.624], [9.332, 9.894, 18.89], [9.602, 4.858, 23.109], [1.532, 4.848, 20.698], [5.735, 7.106, 17.018], [10.367, 1.22, 19.016], [10.49, 0.965, 16.747], [8.237, 1.363, 24.584], [1.689, 10.108, 24.209], [0.102, 8.331, 19.27], [1.565, 8.371, 20.673], [5.383, 1.585, 17.299], [9.603, 1.36, 23.108], [5.794, 1.36, 24.638], [6.938, 6.611, 24.211], [5.196, 1.487, 19.324], [2.987, 8.36, 24.583], [2.674, 6.586, 20.543], [2.986, 1.362, 24.577], [6.937, 8.543, 20.157], [8.234, 4.861, 24.581], [4.352, 4.861, 23.109], [9.314, 5.133, 20.982], [8.238, 8.36, 24.584], [8.186, 10.112, 22.627], [10.36, 4.967, 19.333], [5.466, 3.11, 22.824], [2.937, 6.61, 22.626], [5.795, 8.363, 24.635], [1.217, 6.542, 18.835], [0.214, 10.109, 22.822], [6.385, 6.219, 19.649], [4.354, 1.36, 23.106], [6.94, 10.11, 24.213], [5.466, 6.612, 22.821], [4.892, 4.866, 17.195], [8.108, 9.013, 12.855], [7.037, 8.425, 15.506], [1.417, 9.838, 18.457], [9.322, 6.643, 12.874], [2.66, 7.454, 13.946], [2.603, 6.124, 17.096], [3.895, 2.674, 13.925], [8.638, 4.291, 18.481], [8.298, 1.699, 15.78], [5.948, 1.572, 13.431], [0.722, 4.265, 15.351], [2.122, 8.324, 14.921], [3.944, 10.299, 16.173], [3.906, 6.601, 18.926], [0.035, 3.045, 15.588], [6.301, 4.155, 12.91], [4.491, 5.982, 15.262], [6.979, 4.11, 14.148], [7.912, 3.17, 18.663], [9.262, 6.836, 18.93], [0.723, 1.992, 16.183], [5.166, 6.02, 16.486], [1.244, 6.374, 12.258], [2.324, 8.081, 16.259], [3.925, 3.074, 16.077], [6.714, 3.087, 14.961]]}, "structure_after_r2SCAN": {"cell_angstrom": [10.5, 10.5, 30.0], "elements": "Si O Si O Si O Si Si O O O Si O Si O O O Si O O O O Si O Si O O O O Si O O O O O O Si Si Si Si Si O O O O O Si O O O O O O O O O Si O O O Si Si O O O Si O Si O O Si Si O O Hf Hf O O Hf O Hf O O O O Hf Hf O Hf O Hf O O Hf O O O O O Hf O Hf O O O O Hf O O O O Hf O O Hf O O Hf Hf O O Hf O Hf Hf O Hf O O O Hf O O O Hf O O O O O O Hf Hf O O O Ca O O O Ca O O Ca Ca B B O O O O O B B O B B Ca O Ca O", "tags": "010100001111110111111101100110010010111010000111100000100001010011010010121221122121122112221112211121211111221211112211122212121221221222121222111111111111111111111111111", "positions_angstrom": [[3.743, 9.258, 7.459], [5.066, 4.688, 10.541], [0.996, 9.025, 6.618], [4.1, 2.417, 11.371], [5.669, 6.847, 7.625], [3.729, 0.395, 7.673], [1.188, 6.043, 6.298], [9.689, 3.949, 6.067], [8.062, 1.108, 13.212], [1.693, 10.092, 10.439], [7.501, 5.348, 14.506], [8.564, 0.242, 9.066], [1.309, 7.487, 10.432], [1.298, 3.447, 10.606], [6.398, 7.084, 9.05], [5.125, 8.215, 13.969], [1.616, 4.426, 15.782], [4.036, 7.108, 13.87], [0.2, 4.574, 10.173], [8.502, 0.203, 10.667], [4.14, 6.096, 12.56], [0.652, 1.979, 10.668], [3.985, 4.706, 6.42], [-0.285, 5.201, 14.604], [2.972, 2.513, 12.604], [5.349, 4.508, 5.494], [6.988, 3.467, 7.328], [6.616, 6.645, 11.921], [2.154, 1.12, 12.568], [10.188, 5.199, 8.733], [9.614, 4.097, 7.694], [6.206, 0.271, 15.28], [8.946, 6.193, 9.017], [3.477, 3.138, 6.658], [1.888, 3.737, 12.143], [4.702, 2.614, 8.74], [5.506, 5.448, 11.938], [7.949, 7.559, 12.132], [4.178, 3.395, 10.051], [4.295, 1.884, 7.355], [8.899, 6.181, 14.504], [2.595, 9.152, 6.31], [4.532, 5.652, 7.67], [8.241, 4.316, 5.362], [0.747, 9.041, 8.228], [2.607, 3.71, 9.681], [5.153, 0.134, 16.505], [8.313, 9.128, 8.528], [5.86, 9.574, 17.53], [8.18, 1.117, 6.323], [0.695, 7.567, 5.951], [9.844, 1.242, 8.333], [0.072, 10.287, 6.13], [0.232, 5.026, 5.481], [10.326, 10.44, 12.327], [2.716, 5.594, 5.895], [6.854, 4.629, 6.176], [5.634, 1.477, 6.543], [7.288, 1.22, 8.734], [8.768, 7.408, 15.464], [9.772, 1.103, 6.681], [8.693, 10.483, 12.288], [5.046, 8.304, 7.123], [3.22, 8.6, 8.852], [8.466, 7.904, 10.68], [8.028, 7.584, 9.182], [6.85, 6.189, 6.686], [1.719, 8.724, 9.537], [0.929, 5.877, 7.909], [10.278, 2.436, 5.883], [1.048, 0.596, 11.501], [7.044, 1.832, 7.238], [1.783, 1.717, 16.086], [2.447, 3.171, 22.515], [1.741, 10.149, 16.46], [1.199, 6.663, 24.101], [5.302, 4.917, 24.525], [8.03, 2.027, 18.16], [2.349, 10.059, 20.353], [0.052, 4.914, 24.528], [1.199, 3.165, 24.101], [3.485, 1.446, 20.858], [7.697, 3.164, 22.515], [6.178, 0.908, 20.289], [6.118, 3.318, 18.984], [9.11, 8.413, 22.997], [6.449, 3.165, 24.102], [1.235, 9.583, 14.558], [1.965, 3.065, 20.398], [0.054, 8.414, 24.522], [3.861, 8.417, 22.997], [4.976, 10.167, 22.712], [3.627, 4.936, 20.848], [4.699, 4.83, 19.127], [1.088, 1.199, 20.188], [0.054, 1.416, 24.524], [7.696, 6.668, 22.515], [9.006, 1.277, 20.756], [0.294, 3.202, 18.86], [4.942, 8.25, 18.882], [2.495, 4.919, 24.473], [7.616, 6.814, 20.429], [-0.275, 6.662, 22.712], [3.342, 3.168, 18.899], [3.663, 8.328, 20.777], [3.828, 10.136, 18.974], [7.678, 10.24, 20.444], [8.937, 8.431, 20.892], [-0.273, 3.166, 22.711], [2.445, 10.164, 22.514], [8.957, 9.97, 18.802], [9.112, 4.913, 22.998], [1.061, 4.894, 20.606], [5.332, 7.186, 16.941], [9.892, 1.336, 18.946], [10.217, 0.941, 16.726], [7.746, 1.419, 24.473], [1.198, 10.164, 24.098], [-0.319, 8.374, 19.184], [1.094, 8.397, 20.627], [4.935, 1.594, 17.184], [9.112, 1.416, 22.997], [5.303, 1.415, 24.527], [6.447, 6.666, 24.1], [4.75, 1.535, 19.214], [2.496, 8.415, 24.472], [2.211, 6.626, 20.436], [2.495, 1.417, 24.466], [6.484, 8.593, 20.081], [7.743, 4.916, 24.47], [3.861, 4.917, 22.998], [8.842, 5.175, 20.87], [7.746, 8.416, 24.473], [7.695, 10.167, 22.516], [9.901, 5.03, 19.234], [4.975, 3.166, 22.713], [2.446, 6.666, 22.515], [5.304, 8.418, 24.524], [0.787, 6.582, 18.743], [-0.277, 10.164, 22.711], [5.941, 6.26, 19.567], [3.863, 1.415, 22.996], [6.449, 10.166, 24.102], [4.975, 6.668, 22.71], [4.492, 4.948, 17.092], [7.95, 9.054, 12.802], [6.748, 8.43, 15.511], [1.141, 9.728, 18.392], [9.108, 6.671, 12.898], [2.408, 7.563, 13.772], [2.165, 6.14, 17.005], [3.807, 2.664, 13.92], [8.195, 4.354, 18.356], [8.095, 1.641, 15.699], [5.853, 1.627, 13.386], [0.398, 4.218, 15.31], [1.809, 8.384, 14.759], [3.659, 10.145, 16.112], [3.465, 6.643, 18.819], [-0.253, 2.985, 15.526], [6.114, 4.259, 12.885], [4.115, 6.076, 15.163], [6.787, 4.24, 14.126], [7.459, 3.235, 18.51], [8.819, 6.895, 18.833], [0.452, 1.94, 16.122], [4.763, 6.107, 16.395], [1.028, 6.37, 12.188], [1.885, 8.036, 16.085], [3.558, 3.117, 16.049], [6.682, 3.146, 14.87]]}, "run_times": ["melt and quench of 2 cells with the learned potential PET-MAD, 64 runs (171 atoms): 2,069 to 6,524 s each on 4 vCPUs (AMD EPYC, Intel Xeon).", "r²SCAN relaxation, 128 runs (171 atoms): 123 to 849 s each on 16 vCPUs (AMD EPYC, Intel Xeon).", "HSE06 single point, 4 runs (171 atoms): 473 to 707 s each on 16 vCPUs (AMD EPYC)."]}